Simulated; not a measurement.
{"series": "Co adatoms on faces of Ag", "what_changes": "the face", "about": "These values are gathered from the members' own records, and the series may have further members that aren't given here. A pair of members is compared in the methods that have both. The methods disagree on it if two put it in opposite orders, each by more than any stated margin, and it's otherwise too close to tell if one is within that margin. Signs are counted likewise. A percentage is null where the mean size is within the margin. Agreement between methods doesn't show that they're right.", "quantities": [{"quantity": "barrier for hopping, in the easiest direction, in eV", "methods_and_checks": ["Plane-wave PAW in the DFT code. Sites and paths were searched on a learned potential that was corrected to each member's first method, and were converged in every semilocal one, while any hybrid's values are single points. A barrier for hopping is the highest saddle on the lowest route that was found from the adatom's lowest site to a copy of it, less that site's energy. On flat faces, mostly of metals, r²SCAN+rVV10's barriers have a median error of 26% against 87 measurements, which misses our mark of 20%."], "members": [{"member": "Ag(100)", "r²SCAN+rVV10": 0.689, "PBEsol": 0.829, "RPBE": 0.611}, {"member": "Ag(110)", "note": "Its own record lists a doubt, and the adatom is only metastable on the surface.", "r²SCAN+rVV10": 0.315, "PBEsol": 0.344, "RPBE": 0.274}, {"member": "Ag(111)", "r²SCAN+rVV10": 0.056, "PBEsol": 0.071, "RPBE": 0.047}], "agreement": {"margin": 0.02, "all methods": {"on_each_member's_sign": {"agree": 3, "disagree": 0}, "on_each_pair's_order": {"agree": 3, "disagree": 0}}, "PBEsol against r²SCAN+rVV10": {"on_each_member's_sign": {"agree": 3, "disagree": 0}, "on_each_pair's_order": {"agree": 3, "disagree": 0}, "mean_difference": 0.0613, "mean_absolute_difference_as_percent_of_the_mean_size": 17.4, "mean_absolute_difference_in_changes_between_members_as_percent_of_their_mean_size": 19.7}, "RPBE against r²SCAN+rVV10": {"on_each_member's_sign": {"agree": 3, "disagree": 0}, "on_each_pair's_order": {"agree": 3, "disagree": 0}, "mean_difference": -0.0427, "mean_absolute_difference_as_percent_of_the_mean_size": 12.1, "mean_absolute_difference_in_changes_between_members_as_percent_of_their_mean_size": 10.9}}}, {"quantity": "barrier for exchange with a surface atom, in eV", "methods_and_checks": ["Plane-wave PAW in the DFT code. Sites and paths were searched on a learned potential that was corrected to each member's first method, and were converged in every semilocal one, while any hybrid's values are single points. In an exchange the adatom takes a surface atom's place, and that atom becomes the adatom. On flat faces, mostly of metals, r²SCAN+rVV10's barriers have a median error of 26% against 87 measurements, which misses our mark of 20%."], "members": [{"member": "Ag(100)", "r²SCAN+rVV10": 0.49, "PBEsol": 0.488, "RPBE": 0.312}, {"member": "Ag(110)", "note": "Its own record lists a doubt, and the adatom is only metastable on the surface.", "r²SCAN+rVV10": 0.282, "PBEsol": 0.329, "RPBE": 0.226}], "agreement": {"margin": 0.02, "all methods": {"on_each_member's_sign": {"agree": 2, "disagree": 0}, "on_each_pair's_order": {"agree": 1, "disagree": 0}}, "PBEsol against r²SCAN+rVV10": {"on_each_member's_sign": {"agree": 2, "disagree": 0}, "on_each_pair's_order": {"agree": 1, "disagree": 0}, "mean_difference": 0.0225, "mean_absolute_difference_as_percent_of_the_mean_size": 6.3, "mean_absolute_difference_in_changes_between_members_as_percent_of_their_mean_size": 23.6}, "RPBE against r²SCAN+rVV10": {"on_each_member's_sign": {"agree": 2, "disagree": 0}, "on_each_pair's_order": {"agree": 1, "disagree": 0}, "mean_difference": -0.117, "mean_absolute_difference_as_percent_of_the_mean_size": 30.3, "mean_absolute_difference_in_changes_between_members_as_percent_of_their_mean_size": 58.7}}}, {"quantity": "adsorption energy, in eV", "methods_and_checks": ["Plane-wave PAW in the DFT code. Sites and paths were searched on a learned potential that was corrected to each member's first method, and were converged in every semilocal one, while any hybrid's values are single points. An adsorption energy is from the clean slab and the free atom, and is negative where the atom binds. Against 26 measured adsorption energies of metal atoms, nearly all on metals, r²SCAN+rVV10's median error is 26% (0.53 eV; always guessing the measured median gives 15%), and it binds too strongly in 21. That misses our mark of 10%."], "members": [{"member": "Ag(100)", "r²SCAN+rVV10": -2.898, "PBEsol": -3.153, "RPBE": -2.159}, {"member": "Ag(110)", "note": "Its own record lists a doubt, and the adatom is only metastable on the surface.", "r²SCAN+rVV10": -3.291, "PBEsol": -3.526, "RPBE": -2.447}, {"member": "Ag(111)", "r²SCAN+rVV10": -2.605, "PBEsol": -2.785, "RPBE": -1.874}], "agreement": {"margin": 0.02, "all methods": {"on_each_member's_sign": {"agree": 3, "disagree": 0}, "on_each_pair's_order": {"agree": 3, "disagree": 0}}, "PBEsol against r²SCAN+rVV10": {"on_each_member's_sign": {"agree": 3, "disagree": 0}, "on_each_pair's_order": {"agree": 3, "disagree": 0}, "mean_difference": -0.223, "mean_absolute_difference_as_percent_of_the_mean_size": 7.6, "mean_absolute_difference_in_changes_between_members_as_percent_of_their_mean_size": 10.9}, "RPBE against r²SCAN+rVV10": {"on_each_member's_sign": {"agree": 3, "disagree": 0}, "on_each_pair's_order": {"agree": 3, "disagree": 0}, "mean_difference": 0.771, "mean_absolute_difference_as_percent_of_the_mean_size": 26.3, "mean_absolute_difference_in_changes_between_members_as_percent_of_their_mean_size": 16.5}}}]}